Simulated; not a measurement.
{"material": "5 layers of MoS₂, stacked as AbA BcB AbA BaB CbC", "series": ["5 layers of MoS₂: the stacking changes"], "method": "Plane-wave PAW DFT in VASP, with static nuclei and a dipole correction, for a free-standing stack. It's relaxed in r²SCAN+rVV10 at 380 eV and 12×12 k-points, and again in each of rev-vdW-DF2, optB86b-vdW and LDA, on that method's own lattice. The lattice is the lone layer's. HSE06-D3(BJ) gives single points on the r²SCAN+rVV10 structures, at 350 eV and 6×6 k-points. Levels are generalised Kohn–Sham ones, on the mesh and the lines of symmetry, or for HSE06 on its mesh and at the main method's edges and valleys. Spin–orbit coupling is left out unless it's named, and starts with spin were tried in r²SCAN+rVV10. Each layer's type of structure is assumed, and it may never have been made in that form. The stacking is chosen, and keeps its threefold symmetry. It needn't be the lowest. The FFT grids are set by hand, so that compared runs share them, and VASP warns wherever one is under its accurate size.", "definitions": "A stacking's letters are its planes' sites from the bottom, with capitals for the anions and a space between layers. Two layers are parallel if the sites run the same way from the first plane of each to its second. The binding energy is against the layers alone on the same lattice, per area of one interface, and a spacing is between the facing planes of atoms. The potential's step is the electrostatic potential in the vacuum above less that below, and so is positive where the dipole points up. An electron's vacuum level is that much higher below than above. The polarisation is the dipole per area, which is ε₀ times the step. The moved electrons are those that cross the middle of a gap as the layers are put together.", "known_errors": ["Against measurements, r²SCAN+rVV10's mean absolute error, as a share of their mean, is 16% for the steps of BN's and four dichalcogenides' parallel stacks of 2 to 6 layers (chiefly Wang et al., arXiv:2108.07659, and Cao et al., arXiv:2407.20303; 14 values, mostly too low; 18% in changes between like cases, with 13 of 16 the right way; mark met); 0.3% for hexagonal layers' lattice constants, against their bulk crystals' (11 values, mostly too high; 2.2% in changes between like cases, with 53 of 53 the right way; mark met); 1.6% for the distances between layers' middles, against their bulk crystals' (13 values, mostly too high; 3.4% in changes between like cases, with 67 of 67 the right way; mark met). The marks are our own, and were set beforehand.", "r²SCAN+rVV10's steps are 10% off measured ones in bilayers and 20% in thicker stacks, for BN and dichalcogenides. It puts MoS₂'s above those of WS₂, MoSe₂ and WSe₂, where the one study of all four puts it lowest.", "The LDA has no long-range dispersion. Its binding energies in an early sample of bilayers differ from r²SCAN+rVV10's by 34% (144 cases, mostly below, and 50% at worst).", "Band edges and gaps weren't checked against measurements. These methods' gaps, HSE06's included, are usually under a free layer's quasiparticle gap."], "layers": [{"layer": "MoS₂", "structure": "trigonal prismatic (H)", "r²SCAN+rVV10": {"own_lattice_constant_A": 3.171, "strain_percent": 0.0, "size_of_its_own_step_V": 0.0}}], "each_layer_against_the_one_below": ["parallel", "parallel", "antiparallel", "parallel"], "lattice_constant_A": {"r²SCAN+rVV10": 3.171, "rev-vdW-DF2": 3.163, "optB86b-vdW": 3.161, "LDA": 3.12}, "binding_energy_meV_per_A2": {"r²SCAN+rVV10": 22.19, "LDA": 12.66}, "spacings_from_the_bottom_A": {"r²SCAN+rVV10": [3.099, 3.091, 3.11, 3.099], "rev-vdW-DF2": [3.018, 3.018, 3.041, 3.018], "optB86b-vdW": [3.037, 3.037, 3.059, 3.037], "LDA": [2.893, 2.897, 2.927, 2.893]}, "potential's_step_mV": {"r²SCAN+rVV10": 56.6, "rev-vdW-DF2": 63.0, "optB86b-vdW": 59.2, "LDA": 82.8, "HSE06-D3(BJ)": 51.9}, "methods_agree_on_its_sign": "yes", "polarisation_pC_per_m": {"r²SCAN+rVV10": 0.501, "rev-vdW-DF2": 0.558, "optB86b-vdW": 0.524, "LDA": 0.733, "HSE06-D3(BJ)": 0.46}, "rise_of_the_mean_potential_at_the_atoms_from_each_layer_to_the_next_mV": {"r²SCAN+rVV10": [-45.9, 54.5, 0.7, 47.3], "rev-vdW-DF2": [-51.2, 60.0, 1.3, 53.0], "rev-vdW-DF2 with spin–orbit coupling": [-51.1, 59.9, 1.2, 52.9], "optB86b-vdW": [-48.6, 56.3, 1.2, 50.3], "LDA": [-66.0, 78.1, 1.9, 68.7], "HSE06": [-42.4, 49.9, 0.6, 43.7]}, "electrons_moved_up_across_each_gap_1e12_per_cm2": {"r²SCAN+rVV10": [1.7, -1.78, 0.05, -1.69]}, "gap_eV": {"r²SCAN+rVV10": 1.065, "rev-vdW-DF2": 0.931, "rev-vdW-DF2 with spin–orbit coupling": 0.923, "optB86b-vdW": 0.966, "LDA": 0.79, "HSE06": 1.478}, "valence_and_conduction_edges_against_the_vacuum_above_eV": {"r²SCAN+rVV10": [-5.447, -4.383], "rev-vdW-DF2": [-5.449, -4.518], "rev-vdW-DF2 with spin–orbit coupling": [-5.446, -4.523], "optB86b-vdW": [-5.428, -4.462], "LDA": [-5.311, -4.521], "HSE06": [-5.692, -4.214]}, "their_places": {"r²SCAN+rVV10": ["Γ, with 9%, 38%, 35%, 15% and 2% on the layers from the bottom", "K, with 0%, 0%, 0%, 0% and 100% on the layers from the bottom"], "rev-vdW-DF2 with spin–orbit coupling": ["Γ, with 10%, 41%, 34%, 13% and 2% on the layers from the bottom", "0.53 of the way from Γ to K, with 4%, 11%, 31%, 34% and 19% on the layers from the bottom"], "HSE06": ["Γ, with 9%, 37%, 35%, 16% and 3% on the layers from the bottom", "K, with 0%, 0%, 0%, 0% and 100% on the layers from the bottom"]}, "r²SCAN+rVV10_structure": {"cell_A": [[2.7463, -1.5856, 0.0], [2.7463, 1.5856, 0.0], [0.0, 0.0, 43.0]], "fractional_positions": {"S": "0.0000 0.0000 0.1746; 0.0000 0.0000 0.2471; 0.3333 0.3333 0.3192; 0.3333 0.3333 0.3917; 0.0000 0.0000 0.4636; 0.0000 0.0000 0.5361; 0.3333 0.3333 0.6084; 0.3333 0.3333 0.6809; 0.6667 0.6667 0.7530; 0.6667 0.6667 0.8255", "Mo": "0.3333 0.3333 0.2109; 0.6667 0.6667 0.3554; 0.3333 0.3333 0.4998; 0.0000 0.0000 0.6447; 0.3333 0.3333 0.7892"}}, "run_times": ["r²SCAN+rVV10 relaxation in VASP, 3 runs (3 atoms): 91 to 119 s each on 8 vCPUs (AMD EPYC).", "r²SCAN+rVV10 relaxation in VASP (15 atoms): 835 s on 16 vCPUs (AMD EPYC).", "r²SCAN+rVV10 single point and bands in VASP (15 atoms): 358 s on 32 vCPUs (AMD EPYC).", "rev-vdW-DF2 relaxation in VASP, 3 runs (3 to 15 atoms): 71 to 705 s each on 8 vCPUs (AMD EPYC, Intel Xeon).", "rev-vdW-DF2 single point and bands in VASP (15 atoms): 239 s on 16 vCPUs (AMD EPYC).", "rev-vdW-DF2 single point and bands with spin–orbit coupling in VASP (15 atoms): 1,024 s on 32 vCPUs (AMD EPYC).", "optB86b-vdW relaxation in VASP, 3 runs (3 to 15 atoms): 59 to 659 s each on 8 vCPUs (AMD EPYC, Intel Xeon).", "optB86b-vdW single point and bands in VASP (15 atoms): 227 s on 16 vCPUs (AMD EPYC).", "LDA relaxation in VASP, 3 runs (3 to 15 atoms): 29 to 669 s each on 8 vCPUs (AMD EPYC, Intel Xeon).", "LDA single point and bands in VASP (15 atoms): 302 s on 16 vCPUs (AMD EPYC).", "r²SCAN+rVV10 single points with spin in VASP (15 atoms): 1,142 s on 16 vCPUs (AMD EPYC).", "r²SCAN+rVV10 single points of the layers, together and alone, in VASP (15 atoms): 722 s on 16 vCPUs (AMD EPYC).", "HSE06-D3(BJ) single point in VASP (15 atoms): 1,200 s on 32 vCPUs (Intel Xeon)."]}